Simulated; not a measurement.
{"formula": "V3F10", "space_group": "Pmma", "property": "electric field gradients and quadrupole couplings", "method": {"name": "r²SCAN+U (U = 1 eV on V)", "program": "dft", "known_error": "In our tests on 74 crystals, none a known magnet or with a U, 83 quadrupole couplings lay typically 10% from the measured ones, but small ones can be far off, and in four salts with nearly degenerate d orbitals Fe's Mössbauer splittings were mostly 1.6 to 3 times too large."}, "notes": ["The gradients are for atoms at rest. Vzz is the tensor's principal value of largest size. A coupling is the size of eQVzz/h, for the isotope's tabulated quadrupole moment Q (Stone, IAEA, INDC(NDS)-0833, 2021). A site's number counts its element's sites in the structure's order.", "The gradients are those of the magnetic state, whose order, uneven filling of the orbitals or slight distortion can give a site a gradient or an asymmetry that the structure's symmetry forbids. Where it makes a site's atoms differ, the largest is given. An NQR line leaves out the hyperfine field of that order, which would split it.", "The remaining notes are on the crystal's structure and ground state.", "r²SCAN+U can choose the wrong magnetic order, or give one to a crystal that really has none."], "caution": "The crystal's structure or ground state is in some doubt; see the notes after the results.", "structure": {"cell": {"a": 7.481, "b": 7.089, "c": 6.323}, "sites": [["V", "2a", 0, 0, 0], ["V", "4h", 0, 0.2736, 0.5], ["F", "2c", 0, 0, 0.5], ["F", "2e", 0.25, 0, 0.0799], ["F", "4j", 0.0507, 0.5, 0.6655], ["F", "4k", 0.25, 0.271, 0.4225], ["F", "8l", 0.0508, 0.1904, 0.8016]], "relaxed_in": "r²SCAN+U (U = 1 eV on V)", "starting_structure": "a calculated one from the Materials Project"}, "values": {"sites": {"V1": {"Vzz_1e21_V_per_m2": -7.06, "asymmetry": 0.52, "Vzz_axis": "at 71° to its shortest bond (to F)", "isotope": "51V", "quadrupole_coupling_size_MHz": 8.87, "highest_NQR_line_MHz": 1.85}, "V2": {"Vzz_1e21_V_per_m2": -9.66, "asymmetry": 0.05, "Vzz_axis": "towards a neighbouring F", "isotope": "51V", "quadrupole_coupling_size_MHz": 12.1, "highest_NQR_line_MHz": 2.6}, "F1": {"Vzz_1e21_V_per_m2": 14.1, "asymmetry": 0.31}, "F2": {"Vzz_1e21_V_per_m2": 11.1, "asymmetry": 0.17}, "F3": {"Vzz_1e21_V_per_m2": 8.6, "asymmetry": 0.74}, "F4": {"Vzz_1e21_V_per_m2": 11.2, "asymmetry": 0.12}, "F5": {"Vzz_1e21_V_per_m2": 11.2, "asymmetry": 0.05}}}, "ground_state": {"method": "r²SCAN+U", "program": "dft", "energy_above_hull_meV_per_atom": 55, "magnetic_order": "ferromagnetic"}, "notes_on_the_results": {"notes": ["By Löwdin's projections, V1's d orbitals hold 2.98 electrons, and dxy + dx²−y² − (dxz + dyz)/2 − dz² is −0.54, with z along the axis of Vzz; V2's d orbitals hold 2.99 electrons, and dxy + dx²−y² − (dxz + dyz)/2 − dz² is −0.59, with z along the axis of Vzz. These counts move charge from anions to cations, so they compare only between sites with like neighbours, and to about 0.03 electron. A positive imbalance makes Vzz more positive, but uneven p orbitals, which aren't counted, often outweigh it.", "At F1, F2, F3, F4 and F5, a coarser mesh of k-points may change the gradient by up to a quarter, or by 0.04 × 10²¹ V/m² where it is small.", "The remaining notes are on the crystal's structure and ground state.", "The electrons with a U may settle in several states, and this is the lowest that a search found in this cell.", "The ground state's Fermi level lies about 0.4 eV below a gap of about 0.6 eV, with 2 holes between them for every 26 atoms.", "The crystal comes out as a metal with its U, which suits insulators: a U favours moments, and an order of charges or orbitals that would open a gap can be missed."]}, "run_times": {"this_property": ["r²SCAN+U single point with electric field gradients, 2 runs (26 atoms, spin-polarised): 41 s (160 k-points) and 54 s (300 k-points) on 16 vCPUs (AMD EPYC).", "r²SCAN+U single point (26 atoms, 256 k-points, spin-polarised): 2.5 min on 16 vCPUs (Intel Xeon).", "Together these used 66 vCPU-minutes."]}}